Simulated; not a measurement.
{"formula": "Cs3CeSc2S6", "space_group": "C2/m", "property": "band gap", "method": {"name": "HSE06, without phonons or spin–orbit coupling", "program": "dft", "known_error": "We have no test on such magnets, and in our tests on 44 magnetic insulators of 3d metals HSE06 missed the measured gap by 0.7 eV on average."}, "notes": ["Coordinates of k are in the reciprocal axes of the conventional cell.", "The remaining notes are on the crystal's structure and ground state.", "r²SCAN leaves the 4f electron of trivalent Ce at the Fermi level, which can make an insulator a metal. A partly filled 4f shell has several states in r²SCAN, and a calculation can end in one that is up to 0.1 eV per atom above the lowest.", "r²SCAN+rVV10 can choose the wrong magnetic order, or give one to a crystal that really has none."], "caution": "The crystal's structure or ground state is in some doubt; see the notes after the results.", "values": {"band_gap_eV": 2.51, "gap_type": "direct", "valence_top_at": "zone-boundary point k = (0, 1, 0)", "conduction_bottom_at": "zone-boundary point k = (0, 1, 0)", "least_direct_gap_eV": 2.51}, "structure": {"cell": {"a": 6.912, "b": 11.968, "c": 8.296, "beta": 106.15}, "sites": [["Cs", "2a", 0, 0, 0], ["Cs", "4g", 0, 0.337, 0], ["Ce", "2d", 0, 0.5, 0.5], ["Sc", "4h", 0, 0.1668, 0.5], ["S", "4i", 0.2034, 0, 0.6771], ["S", "8j", 0.2376, 0.3221, 0.6788]], "relaxed_in": "r²SCAN+rVV10", "starting_structure": "a calculated one from the Alexandria database"}, "ground_state": {"method": "r²SCAN+rVV10", "program": "dft", "energy_above_hull_meV_per_atom": 22, "band_gap_eV": 0.29, "magnetic_order": "ferromagnetic", "kind_of_order_is_decided_in_this_method": false}, "notes_on_the_results": {"notes": ["Both edges belong to the majority spin.", "The remaining notes are on the crystal's structure and ground state.", "The magnetic order is undecided, since the lowest states are too close to rank with confidence."]}, "run_times": {"this_property": ["HSE06 single point with band energies (12 atoms, 3×3×3 k-mesh, bands at 6 k-points, spin-polarised): 4.0 min on 16 vCPUs (Intel Xeon)."]}}